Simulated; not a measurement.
{"material": "amorphous Al₃₈Si₂₈Sr₂₀Hf₁₄ oxynitride with 22% N", "nominal_atomic_percent": {"Al": 15.51, "Hf": 5.71, "N": 13.02, "O": 46.17, "Si": 11.43, "Sr": 8.16}, "how_its_cells_were_made": "The learned potential PET-MAD-S 1.6 cooled 6 melts of about 100 atoms (starting temperature 4100 to 4300 K) at 90 to 95 K/ps, with its pressure corrected to DFT's, to 45% of their starting temperature, and then to 300 K in a few ps. VASP, in r²SCAN+rVV10 without spin, then relaxed each glass's atoms and volume at 0 K. Springs kept the hot anions from pairing. So fast a quench leaves more disorder than a real glass has, and the composition may really crystallise or unmix.", "cell": "Number 5 of 6. One cell's values scatter about the glass's.", "atoms_in_the_cell": {"Al": 15, "Hf": 6, "N": 13, "O": 46, "Si": 11, "Sr": 9}, "structure": {"method": "A learned potential's quench, last relaxed in r²SCAN+rVV10 by our DFT code.", "cubic_cell_side_angstrom": 11.324, "positions_angstrom": {"Al": [[10.49, 3.11, 8.16], [10.39, 6.22, 5.01], [8.21, 1.65, 6.08], [5.0, 2.78, 9.63], [5.63, 9.47, 10.89], [5.84, 0.08, 8.38], [3.97, 0.62, 10.81], [10.18, 8.96, 6.6], [11.11, 9.34, 4.03], [7.27, 3.0, 3.37], [8.84, 5.54, 2.3], [10.07, 1.63, 10.86], [6.9, 1.22, 10.81], [10.68, 9.82, 1.52], [7.23, 5.74, 4.7]], "Hf": [[0.38, 6.6, 1.9], [6.47, 9.09, 3.05], [1.61, 8.74, 6.04], [4.24, 8.47, 7.8], [3.88, 3.95, 3.69], [4.7, 6.81, 5.07]], "N": [[10.25, 10.71, 2.98], [5.18, 1.85, 0.19], [11.26, 7.79, 5.4], [7.19, 0.92, 7.47], [6.89, 2.7, 9.69], [5.57, 4.84, 5.07], [8.75, 5.75, 5.78], [6.95, 2.38, 5.02], [6.46, 7.39, 4.22], [8.77, 3.04, 7.28], [2.3, 8.09, 7.99], [0.33, 9.79, 7.38], [6.62, 8.86, 1.02]], "O": [[9.42, 0.83, 5.16], [4.18, 10.33, 0.12], [10.52, 4.87, 7.71], [10.84, 2.97, 3.53], [5.02, 6.81, 7.1], [3.67, 3.86, 9.66], [9.41, 9.01, 0.67], [8.89, 8.9, 7.65], [0.8, 10.38, 0.69], [3.35, 5.85, 3.91], [8.56, 0.87, 11.12], [1.89, 10.27, 9.6], [8.2, 6.63, 1.16], [10.93, 6.3, 0.14], [3.56, 3.75, 1.59], [0.59, 2.53, 7.4], [4.77, 9.86, 3.33], [1.32, 10.14, 4.6], [7.73, 4.73, 3.33], [0.37, 4.99, 5.02], [5.06, 8.28, 9.65], [5.91, 3.32, 7.39], [5.81, 4.54, 0.37], [6.48, 10.86, 10.01], [10.26, 3.06, 9.89], [5.65, 3.05, 2.65], [11.07, 0.41, 10.08], [7.49, 10.66, 3.89], [0.34, 8.53, 2.5], [1.05, 4.8, 2.38], [2.05, 3.13, 4.17], [7.93, 7.89, 10.19], [10.87, 2.02, 1.06], [9.6, 4.21, 1.46], [2.25, 1.07, 11.03], [1.89, 7.25, 0.53], [10.1, 6.34, 3.21], [4.31, 2.58, 5.28], [7.96, 5.27, 8.38], [0.29, 8.19, 9.77], [1.58, 5.68, 9.78], [3.59, 8.44, 5.64], [5.1, 10.22, 7.33], [4.51, 1.07, 9.11], [8.52, 2.12, 2.54], [9.59, 9.63, 5.08]], "Si": [[0.87, 6.87, 10.56], [8.04, 8.08, 0.44], [5.72, 3.3, 5.76], [0.75, 4.02, 3.79], [9.09, 10.91, 4.14], [7.25, 2.54, 8.09], [9.94, 2.76, 2.15], [1.16, 11.23, 10.68], [8.95, 4.85, 7.2], [5.09, 3.3, 1.1], [1.16, 9.11, 8.69]], "Sr": [[1.71, 4.7, 7.5], [5.35, 0.19, 5.14], [8.24, 4.77, 10.64], [1.57, 3.48, 11.27], [0.57, 1.12, 5.48], [4.11, 6.01, 10.64], [7.25, 7.41, 7.98], [2.77, 9.51, 1.98], [9.13, 10.07, 9.62]]}}, "density": {"method": "The volume that VASP's r²SCAN+rVV10 gave after the learned potential's quench.", "known_error": "It was 4% from the measured density (root mean square) in 45 oxide glasses and dense films.", "g_per_cm3": 3.99}, "thermal_conductivity": {"method": "Calculated by the harmonic theory of Allen and Feldman, in r²SCAN+rVV10 without spin, by our plane-wave PAW DFT code. That relaxed the cell's atoms again at its volume, to 0.003 eV/Å, and found its force constants by perturbation theory, at 500 eV and Γ. They were interpolated to 4×4×4 wavevectors, with the long-ranged forces of the Born charges. A mode's diffusivity sums its couplings to the others by the heat flux, and we gave that sum's delta function a Gaussian's standard deviation of 1.3 meV, which is four spacings of the lower half of the modes. The modes have Bose–Einstein statistics, and the structure is frozen at every temperature. Anharmonicity, the long free paths of sound waves, any electrons' heat and a film's interfaces are left out.", "known_error": "It usually reads low, and it failed its check on films. For about 55 bulk oxide glasses at room temperature, it gave a median 0.8 of the measured value, and 0.65 to 1.1 for eight in ten. About a quarter of those were measured as diffusivities, which we multiplied by our own heat capacities. For 19 oxide and nitride films the median was 0.8 too, but that range was 0.5 to 1.6, and it predicted the changes between one laboratory's films no better than assuming none. In–Zn and In–Ga–Zn oxides read 0.45 to 0.75, and no oxide of Hf or Zr could be checked. Other temperatures are nearly unchecked, and the cold values can be much lower still, as Si₃N₄'s was at 100 K.", "cautions": ["Some of these results are doubtful; see the notes after them."], "at_300_k_w_per_m_k": 0.614, "along_x_y_and_z_at_300_k_w_per_m_k": [0.594, 0.549, 0.699], "by_temperature_w_per_m_k": {"100 K": 0.318, "150 K": 0.428, "200 K": 0.509, "250 K": 0.569, "300 K": 0.614, "400 K": 0.675, "500 K": 0.711, "600 K": 0.734}, "notes_on_the_results": {"cautions": ["In this cell, some interpolated modes away from Γ are imaginary, and are left out."]}}, "dielectric_response": {"method": "Perturbation theory in r²SCAN+rVV10 by our DFT code, on a shifted 2×2×2 mesh, with the ions' part from the harmonic modes at Γ. One soft mode can dominate that part in a cell.", "known_error": "These weren't themselves checked against measurements. In 356 oxide cells both constants were a median 2% above those of a method in VASP, whose static constant erred by about 25% against measured oxides. That one was 1.6 to 1.8 times too high for five of nine films with much La or Zr, and only 0.4 to 0.6 of the four highest measured constants, those of Nb₂O₅, SrTa₂O₆, LaLuO₃ and a bismuth borate.", "electronic_dielectric_constant": 3.02, "static_dielectric_constant": 10.1, "mean_born_charges_e": {"Al": 2.56, "Hf": 3.77, "N": -2.23, "O": -1.91, "Si": 3.02, "Sr": 2.5}}, "run_times": ["r²SCAN+rVV10 relaxation, perturbation theory with a field and Allen–Feldman sums in our DFT code (100 atoms): 515 s on 16 vCPUs (AMD EPYC)."]}